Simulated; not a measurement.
{"formula": "ScZr2Zn5", "space_group": "I4/mmm", "property": "electric field gradients and quadrupole couplings", "method": {"name": "r²SCAN", "program": "dft", "known_error": "In our tests on 74 crystals, 83 quadrupole couplings of various elements lay typically 10% from the measured ones, and within 25% four times in five, though small ones can be far off."}, "notes": ["The gradients are for atoms at rest. Vzz is the tensor's principal value of largest size. A coupling is the size of eQVzz/h, for the isotope's tabulated quadrupole moment Q (Stone, IAEA, INDC(NDS)-0833, 2021). A site's number counts its element's sites in the structure's order."], "caution": "Some of these results are doubtful; see the notes after them.", "structure": {"cell": {"a": 4.468, "c": 13.642}, "sites": [["Sc", "2a", 0, 0, 0], ["Zr", "4e", 0, 0, 0.2602], ["Zn", "2b", 0, 0, 0.5], ["Zn", "8g", 0, 0.5, 0.1151]], "relaxed_in": "r²SCAN", "starting_structure": "a calculated one from the Alexandria database"}, "values": {"sites": {"Sc": {"Vzz_1e21_V_per_m2": -1.09, "asymmetry": 0.0, "Vzz_axis": "along c", "isotope": "45Sc", "quadrupole_coupling_size_MHz": 5.79, "highest_NQR_line_MHz": 1.24}, "Zr": {"Vzz_1e21_V_per_m2": 2.73, "asymmetry": 0.0, "isotope": "91Zr", "quadrupole_coupling_size_MHz": 11.6, "highest_NQR_line_MHz": 3.49}, "Zn1": {"Vzz_1e21_V_per_m2": 0.53, "asymmetry": 0.0, "isotope": "67Zn", "quadrupole_coupling_size_MHz": 1.57, "highest_NQR_line_MHz": 0.47}, "Zn2": {"Vzz_1e21_V_per_m2": 1.73, "asymmetry": 0.06, "isotope": "67Zn", "quadrupole_coupling_size_MHz": 5.1, "highest_NQR_line_MHz": 1.53}}}, "ground_state": {"method": "r²SCAN", "program": "dft", "energy_above_hull_meV_per_atom": 64, "magnetic_order": "none"}, "notes_on_the_results": {"notes": ["At Zr, Zn1 and Zn2, a coarser mesh of k-points may change the gradient by up to a quarter, or by 0.04 × 10²¹ V/m² where it is small."]}, "run_times": {"this_property": ["r²SCAN single point with electric field gradients (8 atoms, 3,087 k-points): 9 s on 16 vCPUs (AMD EPYC).", "r²SCAN single point with electric field gradients (8 atoms, 1,600 k-points): 27 s on 4 vCPUs (AMD EPYC).", "Together these used 4.2 vCPU-minutes."]}}